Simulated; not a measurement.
{"formula": "Sc12MgFe6", "space_group": "Im-3", "property": "magnetocrystalline anisotropy and orbital moments", "method": {"name": "r²SCAN with spin–orbit coupling, by second variation with a local stand-in for r²SCAN's exchange–correlation kernel in the spins' response", "program": "dft", "known_error": "We haven't tested its orbital moments against measurements."}, "notes": ["Orbital moments are means over a site's atoms, within atomic spheres, in second variation, and positive where parallel to the atom's spin.", "The finest k-mesh has 125 points, with 207 empty bands and a smearing of 0.1 eV.", "The remaining notes are on the crystal's structure and ground state.", "r²SCAN puts the magnetic metals Cr, Fe and Co too low in energy beside many of their compounds, so one that has been made can seem unstable, most of all where that element is among its competing phases.", "r²SCAN can give a metal moments that are too large, or that the real one lacks, and can choose the wrong order."], "values": {"anisotropy_constant_MJ_per_m3": null, "spin_magnetisation_T": 0.22, "orbital_moments_μB": {"spins along a": {"Fe": 0.037}}}, "structure": {"cell": {"a": 9.149}, "sites": [["Sc", "24g", 0, 0.1944, 0.2948], ["Mg", "2a", 0, 0, 0], ["Fe", "12e", 0.1173, 0, 0.5]], "relaxed_in": "r²SCAN", "starting_structure": "a calculated one from the Alexandria database"}, "ground_state": {"method": "r²SCAN", "program": "dft", "energy_above_hull_meV_per_atom": 127, "magnetic_order": "ferromagnetic"}, "notes_on_the_results": {"notes": ["Spin–orbit coupling is added to the collinear state by second variation. In r²SCAN the spin moments within atomic spheres are Sc −0.20, Mg −0.03, Fe 2.07 μB.", "The crystal and its order are cubic, so to second order in the coupling no direction is favoured. The fourth-order constant that is left isn't calculated. In a metal it is usually some hundredths of a MJ/m³, but can be much more where an atom has a large orbital moment."]}, "run_times": {"this_property": ["r²SCAN single point with force-theorem magnetic anisotropy (19 atoms, 5×5×5 k-mesh, spin-polarised): 94 s on 16 vCPUs (Intel Xeon)."]}}